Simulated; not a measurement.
{"formula": "Sc2Ir5B4", "space_group": "Fmmm", "property": "relaxed structure and formation energy", "method": {"name": "r²SCAN", "program": "our DFT code", "known_error": "On alloys and other crystals with few anions or none in our tests, it missed measured formation enthalpies by 0.05 eV per atom and volumes by 1.5% on average. Its competing phases and elements may have used any of our builds. Put on one zero, their energies agreed within 0.13 meV per atom in nine of ten, but about one magnetic run in fifty ended in another state."}, "notes": ["A learned potential took the relaxation's first steps, and DFT finished it. No distortion of lower symmetry was looked for, except any that an order of spins or orbitals brings, so the crystal may be unstable against one.", "The values with spin–orbit coupling rest on a further run, with no atom moved. All the others leave it out. In our tests on six compounds, our DFT code and VASP differed by 0.01 eV per atom on average in the coupling's effect on the formation energy.", "The hull is built from a list of measured and predicted phases of these elements, in the same method. Most of those were relaxed by a learned potential and then loosely by DFT, which in a few left the potential's cell as it was.", "In our tests the cohesive energies of 22 transition metals missed by 0.4 eV per atom on average, and a compound carries its elements' errors in proportion.", "The states at the Fermi level are averaged over about 0.1 eV.", "A label such as Ir1 counts that element's sites, in the structure's order.", "The formation energy is relative to hcp Sc (ferromagnetic in r²SCAN, unlike the real metal; the moments lower that metal by about 40 meV per Sc atom), fcc Ir and α-rhombohedral B.", "Our list of phases has no other structure of this formula, so none was compared."], "values": {"formation_energy_eV_per_atom": -0.732, "energy_above_hull_meV_per_atom": 53, "cohesive_energy_eV_per_atom": 6.95, "band_gap_eV": 0.0, "states_at_fermi_level_per_eV_per_atom": 0.3, "unenhanced_sommerfeld_coefficient_mJ_per_K2_per_mol_of_atoms": 0.71, "density_g_per_cm3": 12.59, "volume_Å3_per_atom": 13.12, "magnetic_order": "none", "formation_energy_with_spin_orbit_eV_per_atom": -0.718, "band_gap_with_spin_orbit_eV": 0.0, "states_at_fermi_level_with_spin_orbit_per_eV_per_atom": 0.3, "dimensions_of_bonding": 3, "is_polar": false, "nearest_neighbours_Å": {"Ir–B": 2.09, "Sc–B": 2.95}, "neighbours": {"Sc": "6 B (2 at 2.95 and 4 at 3.06 Å), 10 Ir (4 at 3.01, 2 at 3.11 and 4 at 3.12 Å) and 1 Sc at 3.07 Å [2 more B at 3.29 Å]", "Ir1": "4 B at 2.10 Å, 4 Ir at 2.72 Å and 4 Sc at 3.11 Å", "Ir2": "4 B at 2.25 Å, 6 Ir (2 at 2.71, 2 at 2.72 and 2 at 2.83 Å) and 4 Sc at 3.12 Å", "Ir3": "4 B at 2.09 Å, 4 Ir (2 at 2.71 and 2 at 2.83 Å) and 4 Sc at 3.01 Å [IrB₄ tetrahedron, angles 99 to 127°]", "B": "5 Ir (2 at 2.09, 1 at 2.10 and 2 at 2.25 Å) and 3 Sc (1 at 2.95 and 2 at 3.06 Å)"}, "lowest_mixture_of_other_formulas": [{"formula": "Sc2Ir5B3", "space_group": "P4/mbm", "share_of_atoms": 0.712, "formation_energy_eV_per_atom": -0.839, "structure_is_from": "our own calculations"}, {"formula": "ScIr3B4", "space_group": "P6_3/m", "share_of_atoms": 0.253, "formation_energy_eV_per_atom": -0.63, "structure_is_from": "the Materials Project"}, {"formula": "Sc2IrB6", "space_group": "Pbam", "share_of_atoms": 0.036, "formation_energy_eV_per_atom": -0.792, "structure_is_from": "the Materials Project"}], "energy_above_that_mixture_meV_per_atom": 53}, "structure": {"cell": {"a": 5.411, "b": 9.439, "c": 11.304}, "sites": [["Sc", "8i", 0, 0, 0.3644], ["Ir", "4a", 0, 0, 0], ["Ir", "8e", 0.25, 0.25, 0], ["Ir", "8f", 0.25, 0.25, 0.25], ["B", "16m", 0, 0.151, 0.1361]], "relaxed_in": "r²SCAN", "before_relaxation": {"source": "a calculated one, made by putting other elements into a structure from the Materials Project or the Crystallography Open Database and relaxing it with the learned potential PET-OMat", "space_group": "Fmmm", "cell": {"a": 5.42, "b": 9.543, "c": 11.318}, "sites": [["Sc", "8i", 0, 0, 0.3619], ["Ir", "4a", 0, 0, 0], ["Ir", "8e", 0.25, 0.25, 0], ["Ir", "8f", 0.25, 0.25, 0.25], ["B", "16m", 0, 0.1488, 0.1369]]}}, "notes_on_the_results": {"notes": ["The relaxed crystal is itself among the listed phases, one from Alexandria.", "No lower state came from starting with parallel or opposed spins."]}, "run_times": {"relaxation_and_ground_state": ["The learned potential PET-MAD, first guess at the structure, which DFT may not use (11 atoms): 11 s on 4 vCPUs (AMD EPYC).", "Our DFT code, r²SCAN single point, 6 runs (11 atoms): from 10 s (60 k-points, spin-polarised) to 27 s (240 k-points, spin-polarised, light settings) on 4 vCPUs (AMD EPYC), summing to 1.8 min.", "Our DFT code, r²SCAN single point, 5 runs: from 8 s (11 atoms, 9×9×9 k-mesh) to 15 s (22 atoms, 120 k-points, spin-polarised, light settings) on 16 vCPUs (AMD EPYC), summing to 57 s.", "Our DFT code, r²SCAN relaxation (11 atoms, 256 k-points, 6 steps): 9 s on 16 vCPUs (AMD EPYC).", "Our DFT code, r²SCAN single point with band energies (11 atoms, 360 k-points, bands at 264 k-points): 9 s on 16 vCPUs (AMD EPYC).", "Our DFT code, r²SCAN single point with density of states (11 atoms, 162 k-points, 1,296-point k-mesh for the density of states): 8 s on 16 vCPUs (AMD EPYC).", "Our DFT code, r²SCAN+SOC single point with density of states (11 atoms, 162 k-points, 1,296-point k-mesh for the density of states): 31 s on 16 vCPUs (AMD EPYC).", "Together these used 38 vCPU-minutes."]}}